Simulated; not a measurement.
{"material": "amorphous SiO₂/largely crystalline HfO₂ with an oxide layer of 50% Ga and 50% Sn, at 3.6×10¹⁴ cations/cm²", "family": "thinner and thicker dipole layers between amorphous silica and largely crystalline hafnia", "design": {"dopant": "Sn", "codopant": "Ga", "share": 50, "cations": 4}, "added_cations_1e14_per_cm2": {"Ga": 1.81, "Sn": 1.81}, "method": "Learned potentials made this structure. NEP89 quenched the two films, and PET-MAD relaxed them, and then, with every mass set to 25 u, melted the middle of the stack at 5000 K, held it at 3200 K for 4.5 ps, cooled it to 1400 K in 9 ps and then to 100 K, and relaxed it. r²SCAN at 500 eV (PAW, Γ point, dipole correction) then relaxed it for up to 12 steps, towards 0.12 eV/Å. Atoms tagged 0 stayed where the potentials put them, and those tagged 2 moved as one body. The undoped stacks' and crystalline oxides' values were calculated beforehand in the DFT code, with the same PAW files. A threshold shift is the vacuum step of a blank, which is the same stack with a layer of HfO₂, less this stack's. The blank's layer has as many cations as this one. What HSE06 adds to the blank is taken from a blank with eight. No cell was tested for whether bonds still join the silica to the hafnia.", "check_against_measurements": "At this dose the method failed its check. With La, Al and Y, mean shifts from the blank were 0.165 V off, where predicting no shift gives 0.166, though the three came out in the measured order. From the stack with no layer, which wasn't the check's zero, they were 0.05 V off. The measured values were interpolated or scaled from other doses, and the other elements and quantities are unchecked at this one. No measured shift was compared for Ga. No measured shift was compared for Sn.", "limits": "There is no silicon channel, gate metal or fixed charge, and the layer was put at the interface by hand. The potentials have no explicit long-range electrostatics. PET-MAD's energies favour large dipoles more than r²SCAN's do, so it probably exaggerates differences between layers. The slab's free faces can set its gap. The melt's height is fixed by an assumed volume for each oxide, which the added thickness mostly repeats.", "note": "This is one small glass. Its step scatters from glass to glass by 0.6 to 1.2 V, depending on the layer, so only the mean of many is a prediction. A state's shares are as the DFT code divides it among the atoms, and another division would give other shares.", "zero_of_the_shifts": "The blank only adds HfO₂ to HfO₂, which should shift nothing, yet its vacuum step lies 0.21 ± 0.05 V from that of the stack with no layer, for an unknown cause. So the zero of these shifts is unsure by about that much, and those from the blank were mostly more negative than the measured ones.", "threshold_shift_of_all_cells_V": {"mean": 0.028, "standard_error": 0.079, "cells": 119, "mean_from_the_stack_with_no_layer": 0.277}, "r2SCAN": {"vacuum_step_hafnia_less_silica_eV": -2.094, "slab_gap_eV": 4.105, "highest_filled_state_shares": {"Si": 0.01, "O": 0.96, "Hf": 0.03, "Ga": 0.0, "Sn": 0.0}, "lowest_empty_state_shares": {"Si": 0.04, "O": 0.51, "Hf": 0.33, "Ga": 0.05, "Sn": 0.08}, "threshold_shift_V": 0.932, "largest_force_left_eV_per_angstrom": 0.341, "dopants": {"Ga": {"effective_coordination_number": 3.82, "oxygen_bond_angstrom": 1.853, "share_of_its_oxygens_on_Si": 0.5, "share_of_its_oxygens_on_Hf": 0.75}, "Sn": {"effective_coordination_number": 4.75, "oxygen_bond_angstrom": 2.0, "share_of_its_oxygens_on_Si": 0.7, "share_of_its_oxygens_on_Hf": 0.4}}, "Si_O_Si_bridges": 38, "oxygens_on_one_Si": 20, "O_O_bonds": 0}, "structure_from_the_learned_potentials": {"cell_angstrom": [10.5, 10.5, 28.0], "elements": "Si Si O O Si O O Si O Si Si Si O O O O Si Si O O O O Si O O O O O Si O Si O O O O O Si O Si O Si O O O O O O O O O Si O Si Si Si Si O Si O O O O O Si Si O O O O O O Si O Hf O Hf O O O O O O O O O Hf O Hf Hf O O O O O O Hf Hf O Hf Hf O O O O O O Hf Hf O Hf Hf Hf O O Hf O Hf O O Hf O Hf O O Hf Hf O Hf O O O O O O Hf O O O O Hf O Hf O O O Ga O O O O O Sn Ga O Sn", "tags": "01100001000110100010110101011010010101101011100000010111000111101101010122212111112121121221121211112112222111212221222222221211222111221122111111111111111", "positions_angstrom": [[4.136, 7.156, 6.416], [7.765, 2.484, 13.089], [8.252, 5.431, 10.642], [8.192, 3.64, 8.735], [0.783, 10.255, 6.068], [3.46, 0.611, 9.1], [5.888, 6.121, 8.635], [5.892, 7.881, 11.718], [10.328, 5.417, 8.013], [1.398, 2.364, 6.562], [1.23, 7.497, 5.987], [6.173, 6.88, 14.568], [1.451, 2.165, 12.845], [1.045, 3.868, 6.138], [3.41, 2.638, 10.605], [9.166, 0.664, 8.933], [3.33, 0.616, 7.493], [4.938, 7.411, 9.032], [5.847, 6.85, 12.996], [4.761, 0.127, 6.954], [5.444, 0.328, 14.406], [5.774, 8.22, 15.472], [5.347, 4.935, 7.613], [5.765, 9.364, 12.33], [4.253, 4.158, 8.522], [7.746, 6.649, 14.952], [7.31, 9.97, 7.169], [1.478, 6.171, 9.64], [8.688, 6.96, 10.995], [4.71, 5.647, 6.297], [7.543, 4.028, 10.251], [0.608, 2.029, 7.943], [0.932, 1.259, 5.433], [1.184, 0.874, 10.212], [3.703, 7.352, 7.975], [3.488, 5.118, 10.919], [5.804, 9.42, 7.238], [5.895, 3.95, 10.372], [0.777, 5.378, 15.959], [8.168, 1.87, 6.788], [10.476, 1.58, 9.366], [9.794, 10.191, 6.665], [7.83, 9.329, 14.066], [7.356, 0.964, 12.698], [9.396, 7.163, 12.432], [0.265, 6.257, 5.544], [1.03, 7.616, 7.617], [5.348, 8.243, 6.17], [2.071, 10.156, 7.087], [5.714, 8.797, 8.741], [7.937, 3.423, 7.161], [10.124, 2.841, 10.303], [8.584, 0.428, 7.412], [2.789, 1.107, 10.439], [4.272, 3.945, 10.127], [2.04, 5.854, 11.093], [6.418, 3.913, 6.984], [10.377, 4.962, 6.451], [2.784, 7.264, 5.56], [4.743, 7.486, 10.641], [0.973, 4.985, 11.974], [3.298, 0.334, 11.746], [0.366, 6.519, 14.838], [0.256, 6.779, 8.782], [6.659, 10.196, 13.397], [7.856, 3.163, 11.596], [2.973, 2.084, 6.863], [9.634, 7.447, 9.727], [0.846, 8.879, 5.217], [2.123, 7.316, 11.774], [8.918, 4.305, 6.206], [6.034, 3.662, 17.862], [3.572, 0.263, 22.719], [10.192, 7.261, 21.255], [6.058, 2.011, 20.955], [8.917, 5.552, 18.561], [6.056, 5.51, 20.962], [4.549, 6.177, 18.437], [5.322, 5.843, 15.538], [2.156, 0.734, 18.68], [4.987, 3.566, 19.145], [10.034, 5.303, 16.958], [0.807, 9.009, 20.963], [2.226, 5.829, 16.752], [0.804, 5.512, 20.968], [3.432, 4.622, 15.266], [0.224, 1.41, 16.661], [2.279, 2.012, 22.347], [3.047, 1.392, 13.386], [8.821, 3.76, 22.724], [8.781, 2.017, 20.76], [2.203, 7.5, 19.073], [10.041, 0.226, 19.108], [3.534, 2.018, 20.763], [6.896, 2.303, 17.786], [10.192, 3.761, 21.252], [3.622, 2.09, 18.516], [3.023, 5.847, 13.912], [0.755, 10.164, 15.849], [4.143, 9.562, 15.695], [6.057, 9.01, 20.96], [4.709, 0.989, 16.735], [9.944, 3.74, 19.113], [3.533, 9.009, 20.766], [3.57, 3.761, 22.722], [8.779, 5.51, 20.767], [2.278, 5.51, 22.352], [2.997, 9.265, 18.699], [2.555, 0.416, 14.982], [8.988, 8.974, 18.454], [2.278, 9.01, 22.35], [1.903, 7.466, 13.664], [8.821, 0.264, 22.714], [8.819, 7.261, 22.725], [7.527, 9.009, 22.348], [9.957, 7.197, 19.15], [10.195, 0.261, 21.247], [6.379, 3.76, 22.773], [3.529, 5.51, 20.765], [7.529, 2.012, 22.344], [3.569, 7.26, 22.72], [4.945, 0.262, 21.249], [6.382, 0.263, 22.773], [1.129, 3.759, 22.779], [2.7, 5.674, 18.751], [7.527, 5.51, 22.35], [4.839, 3.516, 16.706], [0.387, 1.986, 18.495], [1.132, 0.262, 22.773], [1.129, 7.263, 22.783], [6.379, 7.262, 22.776], [6.812, 2.925, 14.322], [4.611, 8.692, 17.621], [4.727, 0.36, 19.17], [4.941, 3.761, 21.248], [8.781, 9.007, 20.765], [6.974, 4.959, 17.833], [2.166, 3.46, 18.521], [0.807, 2.013, 20.96], [4.942, 7.259, 21.249], [2.261, 9.267, 16.81], [5.9, 7.033, 17.292], [7.651, 7.289, 18.183], [4.033, 2.916, 14.284], [0.4, 9.019, 14.153], [5.458, 2.151, 15.282], [7.318, 7.815, 10.967], [3.376, 8.539, 14.262], [9.792, 8.964, 16.603], [7.344, 9.864, 17.95], [9.307, 2.747, 13.561], [9.206, 7.884, 14.328], [6.172, 0.63, 17.977], [1.452, 4.059, 15.309], [0.048, 3.293, 12.157]]}, "structure_after_r2SCAN": {"cell_angstrom": [10.5, 10.5, 28.0], "elements": "Si Si O O Si O O Si O Si Si Si O O O O Si Si O O O O Si O O O O O Si O Si O O O O O Si O Si O Si O O O O O O O O O Si O Si Si Si Si O Si O O O O O Si Si O O O O O O Si O Hf O Hf O O O O O O O O O Hf O Hf Hf O O O O O O Hf Hf O Hf Hf O O O O O O Hf Hf O Hf Hf Hf O O Hf O Hf O O Hf O Hf O O Hf Hf O Hf O O O O O O Hf O O O O Hf O Hf O O O Ga O O O O O Sn Ga O Sn", "tags": "01100001000110100010110101011010010101101011100000010111000111101101010122212111112121121221121211112112222111212221222222221211222111221122111111111111111", "positions_angstrom": [[4.136, 7.156, 6.416], [7.748, 2.409, 12.916], [8.385, 5.126, 10.873], [8.192, 3.64, 8.735], [0.783, 10.255, 6.068], [3.46, 0.611, 9.1], [5.888, 6.121, 8.635], [5.974, 7.786, 11.746], [10.328, 5.417, 8.013], [1.398, 2.364, 6.562], [1.23, 7.497, 5.987], [6.219, 6.621, 14.548], [1.013, 1.93, 12.834], [1.045, 3.868, 6.138], [3.356, 2.678, 10.569], [9.166, 0.664, 8.933], [3.33, 0.616, 7.493], [4.938, 7.411, 9.032], [5.865, 6.712, 12.991], [4.761, 0.127, 6.954], [5.717, 0.097, 14.608], [5.8, 7.933, 15.465], [5.347, 4.935, 7.613], [6.031, 9.272, 12.4], [4.253, 4.158, 8.522], [7.765, 6.333, 14.963], [7.31, 9.97, 7.169], [1.514, 6.162, 9.596], [8.746, 6.722, 11.095], [4.71, 5.647, 6.297], [7.545, 3.862, 10.246], [0.608, 2.029, 7.943], [0.932, 1.259, 5.433], [1.184, 0.862, 10.195], [3.703, 7.352, 7.975], [3.57, 5.167, 10.877], [5.804, 9.42, 7.238], [5.908, 3.984, 10.383], [0.86, 4.954, 15.89], [8.168, 1.87, 6.788], [10.48, 1.578, 9.36], [9.794, 10.191, 6.665], [7.982, 9.032, 14.225], [7.773, 0.782, 13.033], [9.455, 6.923, 12.527], [0.265, 6.257, 5.544], [1.03, 7.616, 7.617], [5.348, 8.243, 6.17], [2.071, 10.156, 7.087], [5.714, 8.797, 8.741], [7.937, 3.423, 7.161], [10.153, 2.878, 10.256], [8.584, 0.428, 7.412], [2.78, 1.134, 10.428], [4.296, 3.946, 10.12], [2.119, 5.868, 11.026], [6.418, 3.913, 6.984], [10.377, 4.962, 6.451], [2.784, 7.264, 5.56], [4.799, 7.527, 10.657], [1.131, 4.98, 11.984], [3.254, 0.412, 11.789], [0.473, 6.206, 14.892], [0.256, 6.779, 8.782], [6.926, 10.009, 13.549], [7.702, 2.637, 11.302], [2.973, 2.084, 6.863], [9.64, 7.286, 9.821], [0.846, 8.879, 5.217], [2.193, 7.307, 11.747], [8.918, 4.305, 6.206], [6.068, 3.089, 17.762], [3.559, -0.343, 22.667], [10.179, 6.655, 21.204], [6.045, 1.406, 20.904], [8.95, 4.971, 18.492], [6.043, 4.904, 20.911], [4.65, 5.753, 18.493], [5.37, 5.549, 15.51], [2.086, 0.115, 18.672], [4.946, 3.012, 19.003], [10.152, 4.782, 16.922], [0.794, 8.403, 20.912], [2.348, 5.303, 16.709], [0.792, 4.906, 20.917], [3.524, 4.34, 15.158], [0.145, 0.957, 16.647], [2.266, 1.406, 22.296], [2.643, 1.248, 13.444], [8.808, 3.154, 22.672], [8.768, 1.41, 20.708], [2.199, 6.872, 19.001], [10.011, -0.38, 19.052], [3.521, 1.412, 20.712], [6.883, 1.699, 17.721], [10.179, 3.155, 21.201], [3.566, 1.449, 18.524], [3.147, 5.64, 13.877], [0.78, 9.734, 15.876], [4.167, 9.248, 15.679], [6.044, 8.404, 20.908], [4.499, 0.518, 16.854], [9.933, 3.169, 19.078], [3.52, 8.403, 20.715], [3.557, 3.155, 22.67], [8.766, 4.904, 20.716], [2.265, 4.904, 22.3], [2.962, 8.661, 18.653], [2.459, 0.119, 15.021], [8.95, 8.402, 18.405], [2.265, 8.404, 22.299], [1.969, 7.23, 13.637], [8.808, -0.342, 22.662], [8.806, 6.655, 22.674], [7.514, 8.403, 22.296], [9.957, 6.636, 19.109], [10.182, -0.345, 21.195], [6.366, 3.154, 22.722], [3.516, 4.904, 20.714], [7.516, 1.406, 22.292], [3.556, 6.654, 22.669], [4.932, -0.344, 21.198], [6.369, -0.343, 22.722], [1.116, 3.153, 22.728], [2.808, 5.08, 18.697], [7.514, 4.904, 22.299], [5.032, 3.094, 16.458], [0.349, 1.43, 18.486], [1.119, -0.344, 22.722], [1.116, 6.657, 22.732], [6.366, 6.656, 22.724], [6.608, 2.87, 13.944], [4.578, 8.214, 17.561], [4.719, -0.253, 19.168], [4.928, 3.155, 21.196], [8.768, 8.401, 20.714], [7.048, 4.35, 17.832], [2.153, 2.875, 18.466], [0.794, 1.407, 20.908], [4.929, 6.653, 21.198], [2.274, 8.75, 16.738], [5.919, 6.658, 17.268], [7.697, 6.715, 18.132], [3.922, 2.581, 14.154], [0.47, 8.712, 14.157], [5.494, 1.942, 15.001], [7.369, 7.543, 10.987], [3.43, 8.372, 14.141], [9.768, 8.426, 16.53], [7.263, 9.254, 17.909], [9.072, 3.249, 13.361], [9.291, 7.538, 14.463], [6.108, 0.065, 17.903], [1.536, 3.718, 15.098], [0.018, 3.415, 12.086]]}, "run_times": ["melt and quench of 2 cells with the learned potential PET-MAD, 64 runs (155 atoms): 1,915 to 4,981 s each on 4 vCPUs (AMD EPYC, Intel Xeon).", "r²SCAN relaxation, 128 runs (155 atoms): 108 to 999 s each on 16 vCPUs (AMD EPYC, Intel Xeon).", "HSE06 single point, 4 runs (155 atoms): 549 to 798 s each on 16 vCPUs (AMD EPYC, Intel Xeon)."]}